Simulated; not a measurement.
{"formula": "Mo2IrPt", "space_group": "Pmm2", "property": "orbital make-up of the electronic states", "method": {"name": "r²SCAN, with Löwdin's projections of the states", "program": "our DFT code", "known_error": "In our tests on 61 crystals, our DFT code and VASP agreed within 0.05 eV on a centre and 1 point on a share nine times in ten, but another choice of orbitals often changes a share by 10 to 60% of itself, and typically moves a centre by 0.1 eV, or by 0.3 for an early metal's d and 0.7 for a metal's p."}, "notes": ["Our DFT code projects the states on free atoms' orbitals, made orthogonal by Löwdin's method, and our own script averages over energy, so counts and shares are approximate.", "A shell's centre is the mean energy of the middle 80% of its filled states, over all its element's atoms, and its marks are the means around their 10% and 90% points. Its count includes its share of the bonds, so a formally empty shell has one too.", "Energies are from the Fermi level, and states are counted down to −12 eV, or −17 for Mo 4d. A shell may have gaps between its marks, so its centre is a mean and needn't be a level. Weight in a distant band can pull a mark far out, and the centre too.", "Densities of states are of both spins, and are converged to about 5%, except beside narrow peaks and in dips. Those at the Fermi level are averaged over about 0.1 eV, so beside a steep edge they take in its tail.", "The rest of the states lies in shells that aren't named, such as most elements' outer s, or in no orbital, as between the atoms. Most metals' empty p shells aren't projected on, so their neighbours' counts and shares take in part of that weight.", "These states are calculated without spin–orbit coupling, which would split Ir 5d and Pt 5d."], "values": {"filled_shells": {"Mo 4d": {"electrons_per_atom": 5.2, "centre_eV": -2.83, "lower_mark_eV": -6.1, "upper_mark_eV": -0.6}, "Ir 5d": {"electrons_per_atom": 7.8, "centre_eV": -3.45, "lower_mark_eV": -5.9, "upper_mark_eV": -1.1}, "Pt 5d": {"electrons_per_atom": 8.7, "centre_eV": -4.54, "lower_mark_eV": -6.4, "upper_mark_eV": -2.0}}, "states_at_the_fermi_level_per_eV_per_atom": 0.51, "mean_states_per_eV_per_atom_in_ranges_from_the_fermi_level": {"−1.5 to 0 eV": 0.91, "−0.3 to 0 eV": 0.55, "0 to 0.3 eV": 0.5, "0 to 1.5 eV": 0.64}, "shares_at_the_fermi_level_percent": {"Mo 4d": 60, "Ir 5d": 16, "Pt 5d": 12, "the rest": 11}, "states_at_the_fermi_level_per_eV_per_atom_of_its_element": {"Mo 4d": 0.61, "Ir 5d": 0.33, "Pt 5d": 0.24}}, "structure": {"cell": {"a": 2.745, "b": 4.448, "c": 4.881}, "sites": [["Mo", "1a", 0, 0, 0], ["Mo", "1b", 0, 0.5, 0.3342], ["Ir", "1c", 0.5, 0, 0.4954], ["Pt", "1d", 0.5, 0.5, 0.8357]], "relaxed_in": "r²SCAN", "starting_structure": "a calculated one from the Open Quantum Materials Database"}, "ground_state": {"method": "r²SCAN", "program": "our DFT code", "energy_above_hull_meV_per_atom": 0, "magnetic_order": "none"}, "notes_on_the_results": {"notes": ["Within 1.5 eV of the Fermi level the density of states, per eV and atom and averaged over about 0.1 eV, is highest (1.18) at −0.80 eV. Within 1.5 eV of the Fermi level it is lowest (0.50) at +0.15 eV."]}, "run_times": {"this_property": ["Our DFT code, r²SCAN single point with density of states (4 atoms, 728 k-points, 5,040-point k-mesh for the density of states): 83 s on 4 vCPUs (Intel Xeon)."]}}